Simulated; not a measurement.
{"formula": "CrAu5", "space_group": "Cm", "property": "altermagnetism and spin splitting", "method": {"name": "r²SCAN", "program": "dft", "known_error": "Its classing of a given order agreed with a second analysis for all 137 antiferromagnets in our tests, so it is as sure as the calculated order and structure."}, "notes": ["The values leave out spin–orbit coupling.", "The remaining notes are on the crystal's structure and ground state.", "r²SCAN puts the magnetic metals Cr, Fe and Co too low in energy beside many of their compounds, so one that has been made can seem unstable, most of all where that element is among its competing phases.", "r²SCAN can give a metal moments that are too large, or that the real one lacks, and can choose the wrong order."], "caution": "The crystal's structure or ground state is in some doubt; see the notes after the results.", "values": {"is_altermagnet": false, "largest_spin_moment_within_a_sphere_μB": 3.76}, "structure": {"cell": {"a": 10.825, "b": 2.909, "c": 6.874, "beta": 106.95}, "sites": [["Cr", "2a", 0, 0, 0], ["Au", "2a", 0.049, 0, 0.605], ["Au", "2a", 0.3361, 0, 0.6766], ["Au", "2a", 0.3867, 0, 0.2612], ["Au", "2a", 0.6634, 0, 0.3279], ["Au", "2a", 0.7133, 0, 0.9374]], "relaxed_in": "r²SCAN", "starting_structure": "a calculated one from the Alexandria database"}, "ground_state": {"method": "r²SCAN", "program": "dft", "energy_above_hull_meV_per_atom": 42, "magnetic_order": "antiferromagnetic"}, "notes_on_the_results": {"notes": ["In the calculated order, spins are opposed in all of the Cr–Cr pairs at 2.91 Å. The real crystal's pattern can be another.", "It isn't an altermagnet, since a translation takes one spin's atoms to the other's, which makes the two spins' bands the same at every k-point. None of the orders that were searched is one.", "The remaining notes are on the crystal's structure and ground state.", "Started from a learned potential's guess instead, DFT relaxes the crystal into another form, with space group C2/m and 17.19 Å³ per atom, which is 32 meV per atom lower, and which the energy above the hull doesn't count.", "Another structure of this formula, one from Alexandria in space group Cmmm, lies 26 meV per atom below the crystal.", "In its magnetic order, a distortion strains the crystal by up to 0.2% and shifts atoms by up to 0.01 Å, which is averaged out in the structure that is given."]}}